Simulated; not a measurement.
{"formula": "MgMnTe4", "space_group": "P2_1/c", "property": "electric field gradients and quadrupole couplings", "method": {"name": "r²SCAN+rVV10", "program": "dft", "known_error": "In our tests on 74 crystals, none a known magnet or with a U, 83 quadrupole couplings lay typically 10% from the measured ones, but small ones can be far off, and in four salts with nearly degenerate d orbitals Fe's Mössbauer splittings were mostly 1.6 to 3 times too large."}, "notes": ["The gradients are for atoms at rest. Vzz is the tensor's principal value of largest size. A coupling is the size of eQVzz/h, for the isotope's tabulated quadrupole moment Q (Stone, IAEA, INDC(NDS)-0833, 2021). A site's number counts its element's sites in the structure's order.", "Spin–orbit coupling is left out, which can move the gradients at and beside Te. In our tests it moved some heavy elements' by next to nothing, and Bi's in Bi₂Se₃ by over half.", "The gradients are those of the magnetic state, whose order, uneven filling of the orbitals or slight distortion can give a site a gradient or an asymmetry that the structure's symmetry forbids. Where it makes a site's atoms differ, the largest is given. An NQR line leaves out the hyperfine field of that order, which would split it.", "The remaining notes are on the crystal's structure and ground state.", "Without a U, the gap in r²SCAN+rVV10 of a compound with moments on an open d shell can be several times too narrow.", "r²SCAN+rVV10 can choose the wrong magnetic order, or give one to a crystal that really has none."], "values": {"sites": {"Mg": {"Vzz_1e21_V_per_m2": 0.24, "asymmetry": 0.61, "isotope": "25Mg", "quadrupole_coupling_size_MHz": 1.18, "highest_NQR_line_MHz": 0.332}, "Mn": {"Vzz_1e21_V_per_m2": 0.71, "asymmetry": 0.07, "Vzz_axis": "at 61° to its shortest bond (to Te)", "isotope": "55Mn", "quadrupole_coupling_size_MHz": 5.67, "highest_NQR_line_MHz": 1.7}, "Te1": {"Vzz_1e21_V_per_m2": 69.5, "asymmetry": 0.06}, "Te2": {"Vzz_1e21_V_per_m2": 67.4, "asymmetry": 0.07}}}, "structure": {"cell": {"a": 6.989, "b": 6.975, "c": 6.969, "beta": 89.81}, "sites": [["Mg", "2a", 0, 0, 0], ["Mn", "2d", 0.5, 0, 0.5], ["Te", "4e", 0.1191, 0.1113, 0.3875], ["Te", "4e", 0.391, 0.6179, 0.3831]], "relaxed_in": "r²SCAN+rVV10", "starting_structure": "a calculated one from the Materials Project"}, "ground_state": {"method": "r²SCAN+rVV10", "program": "dft", "energy_above_hull_meV_per_atom": 6, "magnetic_order": "antiferromagnetic"}, "notes_on_the_results": {"notes": ["Among the atoms of Mn, Vzz lies along 2 different directions.", "By Löwdin's projections, Mn's d orbitals hold 5.39 electrons, and dxy + dx²−y² − (dxz + dyz)/2 − dz² is +0.01, with z along the axis of Vzz. These counts move charge from anions to cations, so they compare only between sites with like neighbours, and to about 0.03 electron. A positive imbalance makes Vzz more positive, but uneven p orbitals, which aren't counted, often outweigh it."]}, "run_times": {"this_property": ["r²SCAN+rVV10 single point with electric field gradients (12 atoms, 108 k-points, spin-polarised): 40 s on 16 vCPUs (AMD EPYC).", "r²SCAN+rVV10 single point (12 atoms, 108 k-points, spin-polarised): 59 s on 16 vCPUs (AMD EPYC).", "Together these used 26 vCPU-minutes."]}}